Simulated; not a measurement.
{"material": "ZrO2 with Al on 6.25% of the cation sites and compensating vacancies on 1.56% of the O sites, as a (001) film at -2% biaxial strain", "wanted": "its permittivity, stiffness and piezoelectric constants", "series": ["Fluorite oxides with 2 Al on cation sites and 1 anion vacancy, in a cell of 32 formula units, as a (001) film at -2% strain: the host changes", "ZrO2 with 2 Al on cation sites and 1 anion vacancy, in a cell of 32 formula units, as a (001) film: the strain changes", "ZrO2 with 2 X on cation sites and 1 anion vacancy, in a cell of 32 formula units, as a (001) film at -2% strain: the element X changes", "ZrO2 with 2n Al on cation sites and n anion vacancies, in a cell of 32 formula units, as a (001) film at -2% strain: the number n changes"], "method": "Plane-wave PAW DFT in our DFT code, at 0 K, in a neutral periodic cell of 32 formula units, Zr30Al2O63, with a smooth cutoff centred at 570 eV (510 in HSE06). Structures were searched with the learned potential PET-MAD, and relaxed on the forces of r²SCAN+rVV10. The cations are in one fixed quasi-random arrangement. Vacancies and guest anions are on the lowest sites that a search of each stress-free phase found. The search for the tetragonal phase leans against forms in which Hf and Zr lose their eighth bond, so such a form can lie lower. The film is a bulk cell with no surfaces, whose plane is held at this strain from the same composition's stress-free polar phase (positive is tensile). It can stretch and shear out of that plane. The other phases are clamped to that plane, each in the lowest of the orientations that fit it best. One that wasn't found may last in an orientation that fits less well. Values in r²SCAN, PBEsol and LDA are each relaxed again in that functional, on its own lattice. Gaps are between the last filled and the first empty level on four k-points that include Γ, after a search for lower electronic states, and HSE06's are on the r²SCAN+rVV10 structures. Optical permittivities and Born charges are by perturbation theory, on k-points that our DFT code refines. The ions' harmonic response, the stiffness and the Berry phases are by finite differences on the k-point (¼, ¼, ¼).", "definitions": "Permittivities are relative and at fixed strain, stiffnesses are at fixed field, and piezoelectric constants are the proper ones. All are those of one domain, with no part from moving walls, hopping defects or a change of phase. Axes 1, 2 and 3 are x, y and z, which lie along or near each cell's a, b and c. In the polar phase a is the long axis, and c points along the polarisation as counted from the fluorite structure. The tetragonal phase has a cell like the fluorite's, and its fourfold axis is that of its largest shift, which is usually a. d33f is along the normal of the film, with the plane across it clamped. A mean is a third of the trace. Stiffnesses are the slopes of the stress in the strained state, and C13 is that of σ3. The effective polar frequency is that at which one vibration with all the Born charges' strength would give the ions' part of the permittivity. The shifts are means along axis 3, for a field or a strain along it, and linearity is tested only there. Coordinations are Hoppe's effective ones.", "known_errors": ["Mean errors of r²SCAN+rVV10 against measurements at room temperature, with marks that were set beforehand: monoclinic and polar fluorites' static permittivity, 17% on 4 values (mark 25%); bulk yttria-stabilised zirconia's static permittivity, 21% on 4 values (mark 20%) and 44% on 1 change with doping, which misses; doped tetragonal and cubic films' static permittivity, 41% on 6 values (mark 25%), which misses; yttria-stabilised zirconia's optical permittivity, 9% on 1 value (mark 10%).", "For HfO2 and its alloys alone, the sizes were off by these amounts: static permittivity −31 to +145% (8 values).", "For ZrO2 and its alloys alone, the sizes were off by these amounts: static permittivity −11 to +27% (6 values); optical permittivity +9% (1 value).", "Laboratories differ by up to about half on these permittivities. Stiffnesses, piezoelectric constants, strained films and uncompensated vacancies weren't checked against measurements.", "Against denser k-meshes, in one or two doped cells, the semilocal permittivities, stiffnesses and e33 moved by 0.2% at most, and the shears' e by under 2%, but the one k-point splits tetragonal HfO2's two equal principal values by up to 6%.", "In 16 polar cells VASP, along our DFT code's patterns of shifts, differed on average by 2.9% in the ions' part of ε33, 3.7% in e33 and 0.6% in C33.", "In 3 doped hafnias, the standard deviation between two or three quasi-random arrangements was 0 to 2% in the monoclinic phase's mean static permittivity, 1 to 5% in the polar one's, 18 to 39% in the tetragonal one's and 7 to 43% in e33.", "In 5 doped zirconias, the standard deviation between two or three quasi-random arrangements was 0 to 1% in the monoclinic phase's mean static permittivity, 1 to 10% in the polar one's, 2 to 7% in the tetragonal one's and 3 to 32% in e33."], "doubts": ["Some of these results are doubtful; see the notes after them."], "phases": {"polar orthorhombic (Pca2₁)": {"mean_static_permittivity": {"r²SCAN+rVV10": 26.5, "r²SCAN": 28.4, "PBEsol": 27.7, "LDA": 25.8}, "static_permittivity_normal_to_the_film": {"r²SCAN+rVV10": 34.0, "r²SCAN": 38.3, "PBEsol": 34.9, "LDA": 32.0}, "static_permittivity_11_22_33": {"r²SCAN+rVV10": [20.4, 25.0, 34.0], "r²SCAN": [21.0, 25.9, 38.3], "PBEsol": [21.5, 26.7, 34.9], "LDA": [20.3, 25.1, 32.0]}, "mean_optical_permittivity": {"r²SCAN+rVV10": 4.96, "r²SCAN": 4.94, "PBEsol": 5.41, "LDA": 5.39}, "e33_C_per_m2": {"r²SCAN+rVV10": -0.73, "r²SCAN": -0.85, "PBEsol": -0.49, "LDA": -0.74}, "e31_C_per_m2": {"r²SCAN+rVV10": -0.59, "r²SCAN": -1.14, "PBEsol": -0.19, "LDA": 0.03}, "e32_C_per_m2": {"r²SCAN+rVV10": -1.84, "r²SCAN": -2.05, "PBEsol": -1.69, "LDA": -1.58}, "e15_C_per_m2": {"r²SCAN+rVV10": -0.06, "r²SCAN": -0.22, "PBEsol": 0.01, "LDA": 0.09}, "e24_C_per_m2": {"r²SCAN+rVV10": 1.03, "r²SCAN": 1.07, "PBEsol": 1.13, "LDA": 1.14}, "d33f_pm_per_V": {"r²SCAN+rVV10": -1.92, "r²SCAN": -2.97, "PBEsol": -1.31, "LDA": -1.8}, "C11_C22_C33_GPa": {"r²SCAN+rVV10": [394, 399, 422], "r²SCAN": [369, 395, 415], "PBEsol": [382, 387, 409], "LDA": [418, 410, 433]}, "C23_C13_C12_GPa": {"r²SCAN+rVV10": [150, 122, 179], "r²SCAN": [146, 109, 167], "PBEsol": [148, 123, 178], "LDA": [158, 142, 196]}, "C44_C55_C66_GPa": {"r²SCAN+rVV10": [71, 71, 115], "r²SCAN": [64, 57, 107], "PBEsol": [67, 68, 110], "LDA": [72, 76, 118]}, "gap_eV": {"r²SCAN+rVV10": 4.08, "r²SCAN": 4.1, "PBEsol": 3.61, "LDA": 3.6, "HSE06": 5.2}, "lattice_constants_A": {"r²SCAN+rVV10": [5.151, 4.943, 5.131], "r²SCAN": [5.171, 4.953, 5.142], "PBEsol": [5.136, 4.933, 5.122], "LDA": [5.086, 4.9, 5.087]}, "what_explains_them_in_r²SCAN+rVV10": {"angles_deg": [90.4, 90.6, 90.0], "volume_per_cation_site_A3": 32.66, "density_g_per_cm3": 6.035, "by_element": {"Al": {"coordination": 5.2, "bond_A": 1.905, "bader_charge_e": 2.6, "mean_born_charge_e": 3.39, "shift_against_O_pm_per_MV_per_cm": 1.2, "shift_against_O_pm_per_percent_of_strain": -1.46}, "Zr": {"coordination": 6.6, "bond_A": 2.127, "bader_charge_e": 2.68, "mean_born_charge_e": 5.33, "shift_against_O_pm_per_MV_per_cm": 1.2, "shift_against_O_pm_per_percent_of_strain": -0.65}, "O": {"coordination": 3.3, "bond_A": 2.109, "bader_charge_e": -1.36, "mean_born_charge_e": -2.65}}, "mean_stress_in_the_plane_GPa": -8.8, "anions'_mean_polar_shift_A": 0.247, "vacancies'_and_guest_anions'_sites": [{"what": "anion vacancy", "bonded_sites": ["Al", "Zr", "Zr"], "nearest_dopant_A": 2.1}], "effective_polar_frequency_per_cm": 296, "ions'_part_of_the_permittivity_33": {"linear": 29.1, "between fields of ±1 MV/cm": 29.3}, "with_the_ions_clamped": {"e33_C_per_m2": 0.61, "C33_GPa": 457}, "ions'_part_of_e33_C_per_m2": {"linear": -1.34, "between strains of ±0.5%": -1.35}}}, "tetragonal (P4₂/nmc)": {"orientation": "It has its fourfold axis in the film's plane.", "mean_static_permittivity": {"r²SCAN+rVV10": 33.9, "r²SCAN": 36.7, "PBEsol": 36.3, "LDA": 32.4}, "static_permittivity_normal_to_the_film": {"r²SCAN+rVV10": 43.3, "r²SCAN": 48.4, "PBEsol": 45.9, "LDA": 37.5}, "static_permittivity's_principal_values": {"r²SCAN+rVV10": [19.4, 38.8, 43.7], "r²SCAN": [19.1, 42.3, 48.7], "PBEsol": [20.9, 42.0, 46.1], "LDA": [21.8, 36.9, 38.3]}, "mean_optical_permittivity": {"r²SCAN+rVV10": 4.99, "r²SCAN": 4.96, "PBEsol": 5.45, "LDA": 5.46}, "gap_eV": {"r²SCAN+rVV10": 4.37, "r²SCAN": 4.38, "PBEsol": 3.91, "LDA": 3.93, "HSE06": 5.49}, "lattice_constants_A": {"r²SCAN+rVV10": [5.151, 4.943, 5.109], "r²SCAN": [5.171, 4.953, 5.122], "PBEsol": [5.136, 4.933, 5.097], "LDA": [5.086, 4.9, 5.056]}, "share_of_Hf_and_Zr_with_eight_bonds_of_those_that_vacancies_allow": {"r²SCAN+rVV10": 0.95, "r²SCAN": 0.88, "PBEsol": 0.99, "LDA": 0.99}, "what_explains_them_in_r²SCAN+rVV10": {"angles_deg": [89.6, 89.0, 90.0], "volume_per_cation_site_A3": 32.52, "density_g_per_cm3": 6.062, "by_element": {"Al": {"coordination": 4.0, "bond_A": 1.818, "bader_charge_e": 2.59, "mean_born_charge_e": 3.26, "shift_against_O_pm_per_MV_per_cm": 0.83}, "Zr": {"coordination": 6.7, "bond_A": 2.138, "bader_charge_e": 2.69, "mean_born_charge_e": 5.39, "shift_against_O_pm_per_MV_per_cm": 1.48}, "O": {"coordination": 3.2, "bond_A": 2.111, "bader_charge_e": -1.36, "mean_born_charge_e": -2.67}}, "mean_stress_in_the_plane_GPa": -7.5, "anions'_mean_tetragonal_shift_along_a_b_c_A": [0.25, 0.0, 0.07], "vacancies'_and_guest_anions'_sites": [{"what": "anion vacancy", "bonded_sites": ["Al", "Zr", "Zr", "Zr"], "nearest_dopant_A": 2.4}], "effective_polar_frequency_per_cm": 256, "ions'_part_of_the_permittivity_33": {"linear": 38.1, "between fields of ±1 MV/cm": 38.2}}}, "monoclinic (P2₁/c)": {"orientation": "It has its long axis (when stress-free) along the film's normal and its twofold axis in the film's plane.", "mean_static_permittivity": {"r²SCAN+rVV10": 19.4, "r²SCAN": 19.0, "PBEsol": 20.3, "LDA": 19.2}, "static_permittivity_normal_to_the_film": {"r²SCAN+rVV10": 16.6, "r²SCAN": 16.4, "PBEsol": 17.9, "LDA": 16.5}, "static_permittivity's_principal_values": {"r²SCAN+rVV10": [15.9, 20.4, 21.8], "r²SCAN": [15.9, 19.8, 21.3], "PBEsol": [16.8, 21.2, 23.1], "LDA": [15.8, 19.9, 21.9]}, "mean_optical_permittivity": {"r²SCAN+rVV10": 4.8, "r²SCAN": 4.76, "PBEsol": 5.21, "LDA": 5.21}, "gap_eV": {"r²SCAN+rVV10": 4.07, "r²SCAN": 4.14, "PBEsol": 3.55, "LDA": 3.52, "HSE06": 5.16}, "lattice_constants_A": {"r²SCAN+rVV10": [5.151, 4.943, 5.362], "r²SCAN": [5.171, 4.953, 5.391], "PBEsol": [5.136, 4.933, 5.361], "LDA": [5.086, 4.9, 5.314]}, "what_explains_them_in_r²SCAN+rVV10": {"angles_deg": [82.4, 89.7, 90.0], "volume_per_cation_site_A3": 33.83, "density_g_per_cm3": 5.827, "by_element": {"Al": {"coordination": 5.2, "bond_A": 1.918, "bader_charge_e": 2.59, "mean_born_charge_e": 3.38, "shift_against_O_pm_per_MV_per_cm": 1.29}, "Zr": {"coordination": 6.5, "bond_A": 2.118, "bader_charge_e": 2.67, "mean_born_charge_e": 5.26, "shift_against_O_pm_per_MV_per_cm": 0.44}, "O": {"coordination": 3.3, "bond_A": 2.104, "bader_charge_e": -1.36, "mean_born_charge_e": -2.61}}, "mean_stress_in_the_plane_GPa": -7.9, "vacancies'_and_guest_anions'_sites": [{"what": "anion vacancy", "bonded_sites": ["Al", "Zr", "Zr"], "nearest_dopant_A": 2.0}], "effective_polar_frequency_per_cm": 355, "ions'_part_of_the_permittivity_33": {"linear": 12.0, "between fields of ±1 MV/cm": 12.2}}}}, "changes": {"from": "ZrO2 with Al on 6.25% of the cation sites and compensating vacancies on 1.56% of the O sites, as a (001) film at 0% biaxial strain", "the polar phase's static permittivity normal to the film": {"r²SCAN+rVV10": -4.1, "r²SCAN": 0.7, "PBEsol": -5.7, "LDA": -3.9, "methods_agree_on_the_sign": "no"}, "the polar phase's e33, in C/m²": {"r²SCAN+rVV10": 0.61, "r²SCAN": 0.16, "PBEsol": 0.91, "LDA": 0.76, "methods_agree_on_the_sign": "yes"}, "the polar phase's d33 with its plane clamped, in pm/V": {"r²SCAN+rVV10": 1.87, "r²SCAN": -0.26, "PBEsol": 3.25, "LDA": 2.35, "methods_agree_on_the_sign": "no"}, "the tetragonal phase's static permittivity normal to the film, with its fourfold axis in the film's plane": {"r²SCAN+rVV10": -9.0, "PBEsol": -11.2, "LDA": -8.2, "methods_agree_on_the_sign": "yes", "note": "In at least one method the other case's tetragonal cell is far from its pure phase."}, "the monoclinic phase's static permittivity normal to the film, with its long axis (when stress-free) along the film's normal and its twofold axis in the film's plane": {"r²SCAN+rVV10": 0.3, "r²SCAN": -0.2, "PBEsol": 1.0, "LDA": 0.4, "methods_agree_on_the_sign": "too close to tell"}}, "r²SCAN+rVV10_structure_of_the_polar_phase": {"cell_A": [[10.303, 0.0, 0.0], [0.0, 9.886, 0.0], [-0.106, -0.08, 10.262]], "fractional_positions": {"Al": "0.0028 0.9924 0.9965; 0.7834 0.5064 0.7311", "Zr": "0.9852 0.9935 0.4967; 0.0136 0.7616 0.7507; 0.0115 0.7662 0.2393; 0.9778 0.4903 0.9928; 0.9876 0.4956 0.4984; 0.9984 0.2494 0.7496; 0.0172 0.2558 0.2500; 0.7675 0.9893 0.7580; 0.7534 0.9934 0.2521; 0.7388 0.7501 0.9883; 0.7355 0.7604 0.4996; 0.7675 0.4893 0.2536; 0.7318 0.2671 0.9855; 0.7376 0.2692 0.5155; 0.4911 0.9873 0.0036; 0.4856 0.9924 0.5042; 0.5175 0.7488 0.7497; 0.5164 0.7529 0.2489; 0.4771 0.4872 0.0052; 0.4861 0.4912 0.5072; 0.5094 0.2591 0.7526; 0.5218 0.2594 0.2589; 0.2659 0.9887 0.7551; 0.2672 0.9914 0.2499; 0.2343 0.7593 0.0008; 0.2342 0.7606 0.4990; 0.2576 0.4903 0.7513; 0.2644 0.4891 0.2527; 0.2264 0.2522 0.0002; 0.2354 0.2603 0.5039", "O": "0.8685 0.8506 0.8677; 0.8832 0.8630 0.6193; 0.8629 0.8553 0.3664; 0.8900 0.9068 0.1100; 0.9309 0.5916 0.8137; 0.8164 0.5951 0.5718; 0.9357 0.5928 0.3178; 0.8187 0.5936 0.0807; 0.8455 0.3739 0.8609; 0.8858 0.3714 0.6267; 0.8695 0.3547 0.3759; 0.8794 0.3409 0.1166; 0.9125 0.1059 0.8790; 0.8350 0.1127 0.6085; 0.9248 0.0940 0.3232; 0.6177 0.8868 0.8739; 0.6354 0.9004 0.6248; 0.6157 0.8960 0.3725; 0.6415 0.8780 0.1235; 0.6856 0.6416 0.8136; 0.5634 0.6678 0.5642; 0.6833 0.6570 0.3221; 0.5652 0.6553 0.0661; 0.5970 0.3762 0.8910; 0.6408 0.4068 0.6439; 0.6208 0.3974 0.3842; 0.6310 0.3913 0.1303; 0.6704 0.1494 0.8289; 0.5707 0.1656 0.5761; 0.6842 0.1584 0.3434; 0.6183 0.1295 0.0980; 0.3691 0.8522 0.8773; 0.3832 0.8547 0.6270; 0.3677 0.8550 0.3752; 0.3886 0.8553 0.1247; 0.4300 0.5852 0.8206; 0.3140 0.5895 0.5693; 0.4336 0.5858 0.3210; 0.3095 0.5874 0.0735; 0.3517 0.3541 0.8759; 0.3818 0.3579 0.6278; 0.3712 0.3523 0.3790; 0.3821 0.3474 0.1283; 0.4284 0.0926 0.8334; 0.3217 0.0936 0.5789; 0.4356 0.0904 0.3241; 0.3303 0.0934 0.0743; 0.1114 0.9039 0.8819; 0.1330 0.8996 0.6249; 0.1146 0.8975 0.3730; 0.1403 0.8911 0.1250; 0.1818 0.6645 0.8198; 0.0663 0.6655 0.5691; 0.1807 0.6635 0.3146; 0.0576 0.6648 0.0611; 0.1032 0.3881 0.8721; 0.1303 0.3946 0.6244; 0.1202 0.3962 0.3742; 0.1283 0.3923 0.1221; 0.1709 0.1560 0.8187; 0.0678 0.1609 0.5709; 0.1831 0.1585 0.3259; 0.0680 0.1407 0.0797"}}, "notes_on_the_results": {"doubts": ["The methods disagree widely on the polar phase's e33, in C/m²: from -0.85 to -0.49."]}, "run_times": ["one phase's search with PET-MAD, and its r²SCAN+rVV10 relaxations in our DFT code, 6 runs (95 atoms): 612 to 2,609 s each on 4 vCPUs (AMD EPYC).", "one phase's r²SCAN+rVV10 relaxations in our DFT code as a clamped film, with starts and steps from PET-MAD, 3 runs (95 atoms): 205 to 587 s each on 4 vCPUs (AMD EPYC).", "r²SCAN+rVV10 relaxations and responses to fields and strains, for 3 phases, in our DFT code (95 atoms): 3,011 s on 16 vCPUs (Intel Xeon).", "the phases relaxed again in r²SCAN, in our DFT code, with steps from PET-MAD (95 atoms): 371 s on 8 vCPUs (Intel Xeon).", "r²SCAN relaxations and responses to fields and strains, for 3 phases, in our DFT code (95 atoms): 1,914 s on 16 vCPUs (Intel Xeon 6975P-C).", "the phases relaxed again in PBEsol, in our DFT code, with steps from PET-MAD (95 atoms): 151 s on 8 vCPUs (AMD EPYC).", "PBEsol relaxations and responses to fields and strains, for 3 phases, in our DFT code (95 atoms): 1,150 s on 16 vCPUs (Intel Xeon).", "the phases relaxed again in LDA, in our DFT code, with steps from PET-MAD (95 atoms): 1,202 s on 8 vCPUs (Intel Xeon).", "LDA relaxations and responses to fields and strains, for 3 phases, in our DFT code (95 atoms): 1,298 s on 16 vCPUs (Intel Xeon).", "HSE06 single points in our DFT code, with a search for lower electronic states (95 atoms): 736 s on 16 vCPUs (AMD EPYC)."]}